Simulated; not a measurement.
{"film": "amorphous ZnSnO₃", "guest": "Cd", "method": "Plane-wave PAW DFT in our DFT code, at Γ, in fixed periodic cells with one added atom of the guest. Many starts were proposed by a learned potential, and r²SCAN found every structure here, with a cutoff of 330 eV, coarse grids and a held total spin. Energies are single points at those structures, with a free spin and the program's search for lower electronic states, in r²SCAN, r²SCAN+rVV10 and PBEsol at 570 eV, and in HSE06 and DD-PBE0 at 510 eV. (The cutoffs are smooth, and the program's warnings quote their upper ends, 10% higher.) Another method may prefer another site, spin or path than r²SCAN's. DD-PBE0 is PBE0 with 1/ε∞ of exact exchange, here 0.24. A full shell with a wide gap was tested for a magnetic state only in r²SCAN. There is no spin–orbit coupling, and no thermal or zero-point term. A cell's highest filled and lowest empty Kohn–Sham levels are given where they lie at the guest, shifted for its images, which can put them outside the gap.", "cells": "The film is modelled by 6 periodic cells, with no surface, which were chosen from 8 for a low energy and a wide gap. First the learned potential PET-MAD-S 1.6 quenched them from the melt at a median rate of about 60 K/ps, with springs to keep hot anions from pairing. r²SCAN, in an earlier build of our DFT code, then aged each by keeping whichever of over 100 local disturbances lowered it, and r²SCAN+rVV10 relaxed it to zero stress. This record uses 2 of them.", "check_against_measurements": "We found no measured energy of solution or charge level to check these against. Ten ions' bonds in silica, two silicate glasses and As₂Se₃ were a mean of 3.7% from those in X-ray absorption, and mostly too long, which missed our mark of 3%. The measured ions have compensating charges nearby, which these lack, and six are in a glass of another composition.", "known_errors": "Cells scatter by a median 0.14 eV, and in 10 trials another seed's first search moved the stablest energy by a mean of 0.15 eV (each about 6% of a typical one), and at worst by 0.65 eV. In cells four times as large, 9 energies at charge +1 moved by a mean of 0.02 eV (about 1%), 16 at +2 by 0.10 eV (2%), and 10 at higher charges by 0.25 eV (5%), and at worst by 0.53 eV. About a tenth of charged sites have a potential that is centred away from the guest, and can be further off. VASP's r²SCAN, at the same structures, differed from 21 energies of solution by a mean of 0.04 eV (1.5%). A search twice as hard found a site over 0.1 eV lower for 16 of 81 charges, and ended that much higher for 3. Real films have rarer and deeper sites, and other defects, than a few small cells do, and their density may differ.", "film_alone": {"atoms_in_a_cell": {"O": 63, "Sn": 21, "Zn": 21}, "density_g_per_cm3": 6.42, "r²SCAN_permittivity_at_Γ_as_a_median_of_three_cells": {"static": 15.03, "optical": 4.12}, "gap_at_Γ_eV": {"r²SCAN": 1.27, "r²SCAN+rVV10": 1.23, "PBEsol": 0.72, "HSE06": 2.41, "DD-PBE0": 3.04}}, "definitions": "An energy of solution is that of moving one atom from its own crystal (hcp Cd, relaxed in each semilocal method on a dense mesh), or from the vacuum, to the lowest site found in a cell. Any electrons go to or from the middle of that method's gap. A real contact sets another Fermi level, and each eV higher adds the charge × 1 eV, so a negative energy needn't mean that the metal dissolves. A charge is the whole cell's, and needn't be the guest's oxidation state. Its images are corrected by Kumagai and Oba's scheme. Charges from 0 to +2 were tried. A learned potential relaxed over 100 starts in a cell, in its voids and its bonds, and at each charge r²SCAN relaxed the lowest few and some others. In cell 1 r²SCAN also started from low sites found there for Ca, Mg and Ba. In cell 2 r²SCAN also started from low sites found there for Pt, Mg and Ba. The guest replaces no atom, so a slow reaction with the film could end lower. A charge has values only if r²SCAN leaves no loose electron, hole or spin in the film in at least half of the cells, though the film's own bonds may take up or give a pair of electrons. A level under 0 or over the gap lies in a band. Two of the film's atoms count as bonded up to 0.33 Å over their covalent radii's sum, unless both are Si, Ge, B or P and they share two or more N, O or C neighbours. A bond is listed as broken or made only if their distance also changes by over 0.5 Å, and a metal's contacts with metals, Si or Ge aren't listed.", "stablest_charge_at_mid-gap": {"r²SCAN": "+2", "r²SCAN+rVV10": "+2", "PBEsol": "+2", "HSE06": "+2", "DD-PBE0": "+2"}, "its_mean_energy_of_solution_eV": {"from_its_crystal": {"r²SCAN": -1.81, "r²SCAN+rVV10": -2.04, "PBEsol": -1.85}, "from_the_free_atom": {"r²SCAN": -2.88, "r²SCAN+rVV10": -3.37, "PBEsol": -3.05, "HSE06": -2.93, "DD-PBE0": -2.98}}, "methods_agree_on": {"the_sign_from_its_crystal": true, "the_sign_from_the_free_atom": true}, "by_charge": {"+2": {"mean_from_its_crystal_eV": {"r²SCAN": -1.81, "r²SCAN+rVV10": -2.04, "PBEsol": -1.85}, "mean_from_the_free_atom_eV": {"r²SCAN": -2.88, "r²SCAN+rVV10": -3.37, "PBEsol": -3.05, "HSE06": -2.93, "DD-PBE0": -2.98}, "r²SCAN_lowest_sites": {"cell 1": {"from_its_crystal_eV": -1.45, "charge_correction_in_that_eV": 0.34, "film's_bonds_changed": {"broken": {"Zn–O": 3}, "made": {"Zn–O": 6, "Sn–O": 1}}, "neighbours_Å": "O 2.14, O 2.27, O 2.33, O 2.39, O 2.43, O 2.57", "guest's_Bader_charge_e": 1.35, "cell's_moment_μB": 0, "atoms_within_3.6_Å_of_the_guest_xyz": "O -1.04 1.38 -1.27; O -0.54 -0.57 2.13; O 2.07 0.20 1.05; O -1.57 -1.77 -0.30; O 1.16 -1.83 -1.09; O 1.70 1.22 -1.49; O -0.90 2.19 1.67; O -0.85 -0.86 -2.90; Zn 2.23 -0.47 -2.25; Sn 1.43 -0.39 2.87; Sn -0.58 -2.59 -1.85; Zn 0.39 2.32 -2.31; Zn -0.93 -3.06 1.03; Sn 2.92 1.83 -0.04; Sn -2.29 0.42 -2.58; Sn -1.80 0.84 2.89; O 0.97 -2.97 1.67"}, "cell 2": {"from_its_crystal_eV": -2.17, "charge_correction_in_that_eV": 0.37, "film's_bonds_changed": {"broken": {"Sn–O": 1}, "made": {"Sn–O": 2}}, "neighbours_Å": "O 2.30, O 2.31, O 2.37, O 2.45, O 2.47, O 2.50, O 2.53", "guest's_Bader_charge_e": 1.34, "cell's_moment_μB": 0, "atoms_within_3.6_Å_of_the_guest_xyz": "O -0.12 2.30 -0.12; O -0.98 -2.03 -0.50; O -1.94 -0.49 1.27; O 0.74 0.81 -2.20; O 0.85 0.98 2.10; O 2.42 0.52 -0.31; O 1.07 -1.72 1.51; O -2.23 0.41 -1.52; Zn -0.79 -2.29 1.52; Sn 1.85 2.23 0.83; Sn -2.86 -1.22 -0.46; Zn -1.04 0.15 -3.10; O 1.99 -2.21 -1.49; Sn 2.46 -0.28 -2.29; Zn 0.03 -2.62 -2.18; Sn 0.48 2.79 -2.01"}}}}, "charges_with_no_value": {"0": "In r²SCAN an electron lies in the film, away from the guest, in most or all of the cells.", "+1": "In r²SCAN an electron lies in the film, away from the guest, in most or all of the cells."}, "run_times": ["the guest's starting places, by geometry alone, 2 runs: 6 s each on 4 vCPUs (AMD EPYC 9755).", "relaxations with a learned potential, and not DFT, 12 runs (106 atoms): 3 to 16 s each on one shared H100.", "relaxations at each charge, in r²SCAN at the searches' cutoff, in our DFT code, 2 runs (106 atoms): 31 to 35 s each on one H100.", "relaxations at each charge, in r²SCAN at the searches' cutoff, in our DFT code, 4 runs (106 atoms): 2 to 196 s each on 4 vCPUs (AMD EPYC 9755).", "relaxations of the film with the guest taken out, in r²SCAN at the searches' cutoff, in our DFT code, 3 runs (105 atoms): 71 to 419 s each on 4 vCPUs (AMD EPYC 9755).", "single points in r²SCAN, with the search for lower states, in our DFT code (105 atoms): 60 s on 8 vCPUs (AMD EPYC 9755).", "single points in r²SCAN, then r²SCAN+rVV10, then PBEsol, with the search for lower states, in our DFT code, 4 runs (105 to 106 atoms): 123 to 235 s each on 8 vCPUs (AMD EPYC, AMD EPYC 9755).", "single points in HSE06, then DD-PBE0, with the search for lower states, in our DFT code, 2 runs (105 atoms): 32 to 37 s each on one H200.", "single points in HSE06, then DD-PBE0, with the search for lower states, in our DFT code, 2 runs (106 atoms): 29 to 30 s each on one H100.", "the free atom in r²SCAN, in our DFT code (1 atoms): 21 s on 8 vCPUs (AMD EPYC).", "the free atom in r²SCAN+rVV10, in our DFT code (1 atoms): 33 s on 8 vCPUs (AMD EPYC).", "the free atom in PBEsol, in our DFT code (1 atoms): 8 s on 8 vCPUs (AMD EPYC).", "the free atom in HSE06, in our DFT code (1 atoms): 29 s on 8 vCPUs (AMD EPYC).", "the free atom in DD-PBE0, in our DFT code (1 atoms): 35 s on 8 vCPUs (AMD EPYC).", "the guest's own crystal, relaxed in r²SCAN, in our DFT code (2 atoms): 21 s on 8 vCPUs (AMD EPYC).", "the guest's own crystal, relaxed in r²SCAN+rVV10, in our DFT code (2 atoms): 26 s on 8 vCPUs (AMD EPYC).", "the guest's own crystal, relaxed in PBEsol, in our DFT code (2 atoms): 16 s on 8 vCPUs (AMD EPYC)."]}